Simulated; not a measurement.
{"formula": "Fe4GeAs3", "space_group": "Pm", "property": "relaxed structure and formation energy", "method": {"name": "r²SCAN", "program": "dft", "known_error": "On magnetic metals in our tests, it missed measured formation enthalpies by 0.08 eV per atom and volumes by 2% on average. Its competing phases and elements may have used any of our builds. Put on one zero, their energies agreed within 0.13 meV per atom in nine of ten, but about one magnetic run in fifty ended in another state."}, "notes": ["A learned potential took the relaxation's first steps, and DFT finished it. No distortion of lower symmetry was looked for, except any that an order of spins or orbitals brings, so the crystal may be unstable against one.", "The hull is built from a list of measured and predicted phases of these elements, in the same method. Most of those were relaxed by a learned potential and then loosely by DFT, which in a few left the potential's cell as it was.", "In our tests the cohesive energies of 22 transition metals missed by 0.4 eV per atom on average, and a compound carries its elements' errors in proportion.", "The states at the Fermi level are averaged over about 0.1 eV.", "A label such as Fe1 counts that element's sites, in the structure's order.", "Our list of phases has no other structure of this formula, so none was compared.", "r²SCAN puts the magnetic metals Cr, Fe and Co too low in energy beside many of their compounds, so one that has been made can seem unstable, most of all where that element is among its competing phases. In our tests, the formation energies of CoSb, Co₂P, Zr₂Co, HfCo₂, FeGe, FeSi and Cr₃Si lay about 0.1 to 0.2 eV per atom above measured ones, but those of Pt's alloys with Cr or Fe (CrPt₃, FePt, FePt₃ and Fe₃Pt) lay about as far below.", "r²SCAN can give a metal moments that are too large, or that the real one lacks, and can choose the wrong order."], "values": {"formation_energy_eV_per_atom": -0.048, "energy_above_hull_meV_per_atom": 59, "cohesive_energy_eV_per_atom": 3.94, "band_gap_eV": 0.0, "states_at_fermi_level_per_eV_per_atom": 0.49, "unenhanced_sommerfeld_coefficient_mJ_per_K2_per_mol_of_atoms": 1.15, "density_g_per_cm3": 7.74, "volume_Å3_per_atom": 13.96, "magnetic_order": "antiferromagnetic", "kind_of_order_is_decided_in_this_method": true, "net_moment_μB_per_formula_unit": 0.0, "dimensions_of_bonding": 3, "is_polar": true, "nearest_neighbours_Å": {"Fe–As": 2.33, "Fe–Ge": 2.38}, "neighbours": {"Fe1": "5 As (1 at 2.34, 2 at 2.43 and 2 at 2.45 Å), 1 Ge at 2.54 Å and 4 Fe (1 at 2.78, 1 at 2.86 and 2 at 2.87 Å)", "Fe2": "1 Ge at 2.38 Å, 5 As (2 at 2.44, 2 at 2.47 and 1 at 2.55 Å) and 4 Fe (1 at 2.78, 1 at 2.86 and 2 at 2.94 Å)", "Fe3 and Fe4": "4 As at 2.33 to 2.55 Å, 2 Ge at 2.45 to 2.48 Å and 4 Fe at 2.81 to 2.94 Å", "Ge": "6 Fe at 2.38 to 2.54 Å and 2 As at 2.87 Å [4 more As at 3.40 to 3.47 Å]", "As1 and As3": "6 Fe at 2.33 to 2.55 Å", "As2": "6 Fe at 2.36 to 2.51 Å and 2 Ge at 2.87 Å"}, "shortest_distances_of_other_pairs_Å": {"Ge–Ge": 3.38}, "lowest_mixture_of_other_formulas": [{"formula": "FeAs2", "space_group": "Pnnm", "share_of_atoms": 0.562, "formation_energy_eV_per_atom": -0.134, "structure_is_from": "the Materials Project"}, {"formula": "Fe3Ge", "space_group": "Pm-3m", "share_of_atoms": 0.417, "formation_energy_eV_per_atom": -0.075, "structure_is_from": "the Materials Project"}, {"formula": "Ge", "share_of_atoms": 0.021}], "energy_above_that_mixture_meV_per_atom": 59}, "structure": {"cell": {"a": 5.494, "b": 3.378, "c": 6.017, "beta": 90.03}, "sites": [["Fe", "1a", 0, 0, 0], ["Fe", "1a", 0.4928, 0, 0.8922], ["Fe", "1b", 0.0066, 0.5, 0.386], ["Fe", "1b", 0.5043, 0.5, 0.4933], ["Ge", "1a", 0.8047, 0, 0.6169], ["As", "1a", 0.2989, 0, 0.2772], ["As", "1b", 0.1946, 0.5, 0.7658], ["As", "1b", 0.7055, 0.5, 0.1124]], "relaxed_in": "r²SCAN", "before_relaxation": {"source": "a calculated one, made by putting other elements into a structure from the Materials Project or the Crystallography Open Database and relaxing it with the learned potential PET-OMat", "space_group": "Pm", "cell": {"a": 5.453, "b": 3.266, "c": 6.031, "beta": 90.05}, "sites": [["Fe", "1a", 0, 0, 0], ["Fe", "1a", 0.4934, 0, 0.8934], ["Fe", "1b", 0.0044, 0.5, 0.3854], ["Fe", "1b", 0.4974, 0.5, 0.4954], ["Ge", "1a", 0.8008, 0, 0.6184], ["As", "1a", 0.3012, 0, 0.2702], ["As", "1b", 0.19, 0.5, 0.7642], ["As", "1b", 0.6989, 0.5, 0.1176]]}}, "notes_on_the_results": {"notes": ["Through their 5 As, Fe1 and Fe2 each share a face with 1 Fe, edges with 5 Fe, and corners with 12 Fe (Fe–As–Fe 75 to 136°). Through their 4 As, Fe3 and Fe4 each share a face with 1 Fe, edges with 2 Fe, and corners with 13 Fe (Fe–As–Fe 71 to 136°). That count leaves out Ge.", "The formation energy is relative to ferromagnetic bcc Fe, diamond Ge and black As (not its usual form)."]}, "run_times": {"relaxation_and_ground_state": ["r²SCAN single point, 19 runs (8 atoms): from 15 s (288 k-points, light settings) to 2.0 min (792 k-points, spin-polarised) on 4 vCPUs, summing to 11 min.", "r²SCAN single point, 28 runs (spin-polarised): from 11 s (16 atoms, 144 k-points, light settings) to 48 s (16 atoms, 396 k-points) on 16 vCPUs (AMD EPYC), summing to 8.7 min.", "r²SCAN relaxation, 7 runs (spin-polarised): from 29 s (8 atoms, 336 k-points, 7 steps) to 85 s (16 atoms, 180 k-points, 9 steps) on 16 vCPUs (AMD EPYC), summing to 5.6 min.", "r²SCAN relaxation (8 atoms, 792 k-points, spin-polarised, 4 steps): 3.4 min on 4 vCPUs (AMD EPYC).", "r²SCAN single point with band energies (16 atoms, 396 k-points, bands at 289 k-points, spin-polarised): 96 s on 16 vCPUs (AMD EPYC).", "Together these used 5.2 vCPU-hours."]}}